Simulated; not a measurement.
{"formula": "Be3Mn4Si3O12S", "space_group": "P-43n", "property": "the elastic constants, and the bulk, shear and Young's moduli", "method": {"name": "small strains, starting from the crystal as relaxed in vdW-DF3-opt2", "program": "VASP 6.6.1", "run_in": "vdW-DF3-opt2", "as_run": ["VASP strained the relaxed crystal, in vdW-DF3-opt2."], "in_general": "The cell is strained slightly along each independent direction, its atoms are relaxed, and the elastic constants are read from the stresses, in the ground state's own method and magnetic order. The moduli are Hill's means for a dense polycrystal at 0 K. They say how a perfect crystal gives at first, and nothing of when it yields or breaks. Our DFT code, VASP or ABINIT gives the forces and stresses, and our own scripts fit the constants to them. Outside our DFT code they also relax the atoms, and they correct VASP's stress for its cutoff."}, "notes": ["VASP strained the relaxed crystal, in vdW-DF3-opt2."], "values": {"bulk_modulus_in_GPa": 117, "shear_modulus_in_GPa": 42, "Young's_modulus_in_GPa": 113}, "structure": {"cell": {"a": 8.252}, "sites": [["Be", "6c", 0.25, 0.5, 0], ["Mn", "8e", 0.1663, 0.1663, 0.1663], ["Si", "6d", 0.25, 0, 0.5], ["O", "24i", 0.0882, 0.3602, 0.6393], ["S", "2a", 0, 0, 0]], "relaxed_in": "vdW-DF3-opt2", "starting_structure": "a calculated one from the Materials Project"}, "notes_on_the_results": {"notes": ["Elastic constants in GPa (atoms relaxed under strains of about 1%, averaged over magnetic domains): C₁₁ = 159, C₁₂ = 95.5, C₄₄ = 51.1.", "A polycrystal, by Hill's mean: bulk modulus 117 GPa, shear modulus 42.3 GPa, Young's modulus 113 GPa, Poisson's ratio 0.34."]}, "run_times": {"this_calculation": ["The learned potential PET-OMat, finite-difference Hessian to precondition DFT's relaxation, 5 runs (46 atoms): 15 to 32 s each on 4 vCPUs (AMD EPYC), summing to 2.0 min.", "VASP, vdW-DF3-opt2 relaxation in a fixed cell for the elastic constants, 5 runs (46 atoms, 36 k-points, spin-polarised): from 14 min (2 steps) to 40 min (4 steps) on 32 vCPUs, summing to 2.6 h.", "Together these used 82 vCPU-hours."]}}